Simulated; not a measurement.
{"formula": "La5V2O12", "space_group": "C2", "property": "surface energy and band edges", "of": {"face": "(1 1 -2)", "terminations": ["O, with 4 O at 0.35 Å beneath it as cut", "O, with VO4 at 0.23 Å beneath it as cut"]}, "method": {"name": "r²SCAN+U (U = 1 eV on V) on a slab", "program": "dft"}, "notes": ["Those differ slightly, which adds to the error of any difference between the runs, and can by itself fail a check.", "The cut breaks 11.4 La–O (2.43 to 2.59 Å) and 2.3 V–O (1.89 to 2.25 Å) bonds per nm², for the two new faces together.", "The slab's two sides differ, so its energy and stress are their means, and any pair of numbers is in the order of the terminations.", "With a U, the d or f electrons at a face may have several states, and no other was sought.", "The slab is bare and stoichiometric. A learned potential (PET-OMat) chose its cut.", "The remaining notes are on the crystal's structure and ground state.", "r²SCAN+U can choose the wrong magnetic order, or give one to a crystal that really has none.", "A U can give moments to a compound with one d electron that really has none, as it does the metal SrVO₃, and VO₂, whose ions really pair.", "With a U, an order of the d orbitals can distort a crystal far more than it really does."], "caution": "Some of these results are doubtful; see the notes after them.", "structure": {"cell": {"a": 12.691, "b": 6.089, "c": 7.765, "beta": 107.44}, "sites": [["La", "2a", 0, 0, 0], ["La", "4c", 0.1879, 0.4975, 0.8554], ["La", "4c", 0.1917, 0.4996, 0.3353], ["V", "2b", 0, 0.2006, 0.5], ["V", "2b", 0, 0.7275, 0.5], ["O", "4c", 0.0015, 0.0182, 0.672], ["O", "4c", 0.0013, 0.5022, 0.3333], ["O", "4c", 0.1501, 0.2599, 0.5727], ["O", "4c", 0.1507, 0.7477, 0.5731], ["O", "4c", 0.1552, 0.7503, 0.0808], ["O", "4c", 0.1556, 0.2483, 0.0815]], "relaxed_in": "r²SCAN+U (U = 1 eV on V)", "starting_structure": "a calculated one from the Alexandria database", "slab": {"atoms": 114, "thickness_A": 19.6, "surface_cell": {"a": 7.04, "b": 12.43, "gamma": 91.5}}}, "values": {"mean_surface_energy_J_per_m2": null, "ionisation_energy_eV": null, "electron_affinity_eV": null}, "ground_state": {"method": "r²SCAN+U", "program": "dft", "energy_above_hull_meV_per_atom": 26, "magnetic_order": "ferromagnetic", "kind_of_order_is_decided_in_this_method": false}, "notes_on_the_results": {"notes": ["As cut, the slab has an electric field inside, from a polar cut or from charge that passes between its sides, and it wasn't relaxed. Another termination of this face needn't have one. Such a field tilts a slab's levels, and makes its energy depend on its thickness. So its figures are unreliable, and none is given as a value.", "The remaining notes are on the crystal's structure and ground state.", "The crystal's relaxation began in space group C2/m with 19 atoms in the primitive cell, and didn't keep that symmetry.", "The magnetic order is undecided, since the lowest states are too close to rank with confidence.", "The gap depends on the order: in r²SCAN+U and on the same k-points, another state, with opposed spins and no net moment, has a gap that is 0.05 eV wider."], "on_the_method": {"known_error": "None applies, since it gives no value."}}, "run_times": {"this_property": ["The learned potential PET-OMat, first guess at the structure, which DFT may not use (19 atoms): 8 s on 4 vCPUs (AMD EPYC).", "The learned potential PET-OMat, screening and relaxations of candidate slabs, 6 runs (at most 96 atoms): from 69 s (1 face) to 5.7 min (14 faces) on 16 vCPUs, summing to 16 min.", "r²SCAN+U single point, with its SCF unconverged (114 atoms, 6 k-points, spin-polarised, cell with vacuum): 19 min on 32 vCPUs (AMD EPYC).", "r²SCAN+U single point, 2 runs (spin-polarised, cell with vacuum): 59 min (57 atoms, 72 k-points) and 2.7 h (114 atoms, 6 k-points) on 32 vCPUs.", "r²SCAN+U single point (57 atoms, 12 k-points, spin-polarised, cell with vacuum): 9.2 min on 16 vCPUs (AMD EPYC).", "r²SCAN+U single point, 4 runs (19 atoms, spin-polarised): from 40 s to 57 s (both of those: 48 k-points) on 4 vCPUs (AMD EPYC), summing to 3.4 min.", "r²SCAN+U single point, 3 runs (spin-polarised, cell with vacuum): from 8.4 min (57 atoms, 56 k-points) to 53 min (114 atoms, 40 k-points) on 32 vCPUs, summing to 1.9 h.", "r²SCAN+U single point, 13 runs (spin-polarised): from 13 s (38 atoms, 4 k-points, cell with vacuum) to 9.7 min (95 atoms, 9 k-points, cell with vacuum) on 16 vCPUs (AMD EPYC), summing to 43 min.", "r²SCAN+U relaxation in a fixed cell, 3 runs (spin-polarised): from 37 s (19 atoms, 48 k-points, 7 steps) to 2.2 min (57 atoms, 9 k-points, cell with vacuum, 8 steps) on 16 vCPUs (AMD EPYC), summing to 4.4 min.", "r²SCAN+U single point with band energies (57 atoms, 12 k-points, bands at 20 k-points, spin-polarised, cell with vacuum): 3.8 min on 16 vCPUs (AMD EPYC).", "r²SCAN+U single point with band energies (19 atoms, 30 k-points, bands at 1 k-point, spin-polarised): 21 s on 4 vCPUs (AMD EPYC).", "HSE06 single point with band energies (19 atoms, 30 k-points, bands at 4 k-points, spin-polarised): 81 s on 16 vCPUs (AMD EPYC).", "HSE06 single point (38 atoms, 4 k-points, spin-polarised, cell with vacuum): 22 min on 16 vCPUs (AMD EPYC).", "Together these used 216 vCPU-hours.", "These runs were for 7 cuts of its faces together."]}}